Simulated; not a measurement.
{"formula": "Ba3RhO6", "space_group": "C2/m", "property": "phonon spectrum", "method": {"name": "harmonic phonons by finite displacements in r²SCAN", "program": "Our DFT code for the forces and phonopy 4.13 for the dynamical matrices, with our own scripts for the force constants, their interpolation and the sums", "known_error": "In our tests of r²SCAN, 11 of 136 crystals with a measured structure had an imaginary mode, and in 7 crystals whose lowest mode was at 20i to 73i cm⁻¹, VASP's lay within 9 cm⁻¹ of it. Those tests had phonopy's usual interpolation, and not this one, which hasn't been tested against measurement. It's least sure for the softest sound waves, which it can make too stiff or too soft, above all in layers, chains or molecules."}, "notes": ["The force constants are from frozen waves at 8 distinct wavevectors, on a superlattice that is at least 12 Å across.", "Its magnetic state has less symmetry than its space group, as has any distortion that comes with it, which can split modes, and where it makes two kinds of one named point, the softer is listed.", "The LO–TO splitting is from Born charges and ε∞ found by perturbation theory in our DFT code with PBEsol+U, on the crystal as relaxed in PBEsol+U, with a U of 3.5 eV on Rh, so the longitudinal modes and the highest frequency are less sure than the rest.", "The zone's boundary is listed only where a wave doubles the cell.", "A negative frequency is an imaginary one.", "Wavevectors q are in the reciprocal axes of the conventional cell.", "The remaining notes are on the crystal's structure and ground state.", "r²SCAN can choose the wrong magnetic order, or give one to a crystal that really has none."], "caution": "Some of these results are doubtful; see the notes after them.", "values": {"has_imaginary_modes": true, "most_imaginary_frequency_cm-1": -25, "most_imaginary_at": "q = (1/2, 1/2, 0)", "highest_frequency_cm-1": 678, "optical_frequencies_at_gamma_cm-1": [74, 95, 96, 97, 107, 107, 116, 124, 126, 140, 156, 189, 198, 244, 270, 330, 338, 357, 359, 362, 378, 444, 451, 501, 508, 527, 675], "frequencies_at_zone_boundary_cm-1": {"q = (1/2, 1/2, 0)": [-25, 57, 59, 66, 74, 88, 98, 121, 124, 126, 141, 143, 156, 166, 168, 234, 252, 272, 345, 346, 356, 365, 387, 388, 433, 462, 526, 536, 656, 659], "q = (1, 0, 0)": [-17, 41, 46, 65, 74, 86, 90, 91, 94, 108, 139, 147, 162, 166, 175, 218, 250, 275, 342, 343, 356, 358, 396, 416, 444, 513, 517, 551, 569, 665], "q = (0, 0, 1/2)": [20, 26, 59, 61, 74, 78, 89, 116, 123, 124, 128, 143, 153, 161, 166, 202, 261, 264, 334, 341, 349, 356, 383, 406, 433, 455, 528, 543, 654, 661], "q = (1, 0, 1/2)": [24, 32, 65, 65, 77, 78, 84, 114, 122, 125, 145, 146, 158, 159, 170, 210, 257, 263, 336, 350, 364, 365, 396, 396, 427, 451, 531, 534, 659, 660], "q = (1/2, 1/2, 1/2)": [49, 53, 63, 67, 77, 82, 92, 96, 96, 101, 141, 156, 164, 168, 175, 226, 251, 257, 343, 348, 360, 365, 386, 396, 471, 507, 516, 553, 561, 658]}, "dispersion_cm-1": {"(ζ, 0, 0)": {"ζ = 0": [0, 0, 0, 74, 95, 96, 97, 107, 108, 117, 126, 140, 155, 176, 189, 198, 244, 272, 330, 349, 357, 362, 375, 378, 444, 451, 508, 527, 595, 675], "ζ = 1/2*": [-14, 34, 67, 75, 79, 80, 95, 98, 105, 110, 136, 142, 161, 163, 177, 210, 261, 262, 333, 349, 354, 366, 385, 399, 445, 464, 515, 537, 604, 675], "ζ = 3/4*": [-19, 39, 54, 66, 82, 83, 84, 97, 101, 110, 139, 145, 159, 165, 174, 216, 253, 271, 337, 349, 352, 363, 393, 411, 444, 495, 514, 541, 593, 668], "ζ = 1": [-17, 41, 46, 65, 74, 86, 90, 91, 94, 108, 139, 147, 162, 166, 175, 218, 250, 275, 342, 343, 356, 358, 396, 416, 444, 513, 517, 551, 569, 665]}, "(0, ζ, 0)": {"ζ = 0": [0, 0, 0, 74, 96, 97, 103, 107, 107, 117, 125, 140, 156, 163, 189, 207, 245, 270, 338, 357, 357, 360, 362, 378, 444, 451, 501, 527, 600, 675], "ζ = 1/2*": [39, 40, 51, 66, 79, 90, 95, 98, 123, 134, 145, 149, 157, 163, 169, 234, 251, 271, 341, 349, 354, 367, 382, 393, 454, 458, 524, 538, 630, 662], "ζ = 1": [-17, 41, 46, 65, 74, 86, 90, 91, 94, 108, 139, 147, 162, 166, 175, 218, 250, 275, 342, 343, 356, 358, 396, 416, 444, 513, 517, 551, 569, 665]}, "(0, 0, ζ)": {"ζ = 0": [0, 0, 0, 74, 95, 96, 97, 107, 107, 117, 126, 128, 140, 189, 189, 199, 244, 271, 330, 338, 357, 362, 378, 386, 444, 451, 508, 510, 612, 675], "ζ = 1/4*": [24, 40, 62, 64, 82, 89, 93, 103, 113, 116, 130, 131, 140, 173, 187, 201, 254, 266, 331, 340, 354, 359, 381, 398, 438, 450, 519, 528, 627, 675], "ζ = 1/2": [20, 26, 59, 61, 74, 78, 89, 116, 123, 124, 128, 143, 153, 161, 166, 202, 261, 264, 334, 341, 349, 356, 383, 406, 433, 455, 528, 543, 654, 661]}}, "density_of_states": {"bin_width_cm-1": 40, "percent_of_modes": [4, 13, 14, 12, 7, 3, 7, 0, 10, 9, 2, 5, 2, 5, 0, 3, 4], "percent_imaginary": 0.4}, "mean_frequency_cm-1": null, "zero_point_energy_meV_per_atom": null, "vibrational_entropy_J_per_K_mol_atoms": null, "isochoric_heat_capacity_J_per_K_mol_atoms": null}, "structure": {"cell": {"a": 10.429, "b": 6.042, "c": 6.323, "beta": 123.17}, "sites": [["Ba", "2a", 0, 0, 0], ["Ba", "4i", 0.2403, 0, 0.725], ["Rh", "2d", 0, 0.5, 0.5], ["O", "4i", 0.2931, 0, 0.2062], ["O", "8j", 0.0545, 0.2745, 0.3455]], "relaxed_in": "r²SCAN", "starting_structure": "a calculated one from the Alexandria database"}, "ground_state": {"method": "r²SCAN", "program": "our DFT code", "energy_above_hull_meV_per_atom": 43, "magnetic_order": "antiferromagnetic"}, "notes_on_the_results": {"notes": ["For the interpolation, each force constant, apart from the dipoles' part, which is summed by Ewald's method, is shared among its pair's periodic images, with weights that fall as the seventh power of their distance, and the shares are then adjusted to meet Born and Huang's conditions of rotational invariance and zero stress. That leaves the modes at the superlattice's own wavevectors as they were calculated.", "There are imaginary modes at 3 of the 8 wavevectors that were calculated. The lowest calculated mode is 25i cm⁻¹ at q = (1/2, 1/2, 0). It has 70% of its kinetic energy on Ba and 30% on O. O moves furthest. So the crystal would probably distort at 0 K, unless zero-point motion prevents it. Heat can make such a structure stable, which harmonic phonons can't show.", "The optical frequencies at Γ are without the shift of the longitudinal modes, which takes none above the highest.", "The sums over the modes don't count as values, since they need every mode to be real. With every imaginary mode, which is 0.4% of all, taken as a real one of the same size, the sums over the zone give a mean frequency of 258 cm⁻¹, a zero-point energy of 48.1 meV per atom, and at 298 K an entropy of 29.2 and a heat capacity of 21.2 J/(K·mol of atoms). The lowest gap in the spectrum runs from 236 to 244 cm⁻¹.", "The forces are those of its calculated antiferromagnetic order at 0 K.", "The dispersion's lines are in the reciprocal axes of the conventional cell, and run from Γ up to the wave that doubles the primitive cell. A point with * is interpolated, which is least sure for the lowest branches, and can make a real mode imaginary, or an imaginary one real. At ζ = 0 the longitudinal modes have their shift for that direction. The moments make some equivalent directions unlike. Each line is only one of those, and its indices don't say which.", "The remaining notes are on the crystal's structure and ground state.", "Without a U, the gap in r²SCAN of a compound with moments on an open d shell can be several times too narrow.", "The ground state leaves out spin–orbit coupling, which is strong on Rh, and can change or remove the moments, and with them the order and any gap."]}, "run_times": {"this_property": ["Our DFT code, r²SCAN single point, 151 runs (spin-polarised): from 26 s (20 atoms, 192 k-points) to 83 s (40 atoms, 96 k-points) on 16 vCPUs (AMD EPYC), summing to 2.2 h.", "Our DFT code, PBEsol+U single point, 12 runs (20 atoms, spin-polarised): from 10 s (18 k-points, light settings) to 24 s (32 k-points) on 4 vCPUs (AMD EPYC), summing to 3.2 min.", "Our DFT code, PBEsol+U single point, 2 runs (20 atoms, spin-polarised): 20 s (120 k-points) and 22 s (144 k-points) on 16 vCPUs (AMD EPYC).", "Our DFT code, PBEsol+U search for the lowest filling of the orbitals, 2 runs (20 atoms, 8 k-points, spin-polarised, light settings): 12 to 15 s each on 4 vCPUs (AMD EPYC).", "Our DFT code, PBEsol+U relaxation (20 atoms, 60 k-points, spin-polarised, 10 steps): 34 s on 16 vCPUs (AMD EPYC).", "Our DFT code, PBEsol+U single point with band energies, 4 runs (20 atoms, 120 k-points, spin-polarised): from 18 s (bands at 30 k-points) to 47 s (bands at 226 k-points) on 16 vCPUs (AMD EPYC), summing to 1.9 min.", "Our DFT code, PBEsol+U DFPT permittivity and Born charges with their ground state (20 atoms, 120 k-points, further k-points of its own for the field's response, spin-polarised): 3.5 min on 16 vCPUs (AMD EPYC).", "phonopy, phonon spectrum and thermal properties from given force constants (10 atoms): 6 s on 4 vCPUs (AMD EPYC).", "phonopy, phonon spectrum and thermal properties from given force constants (10 atoms): 37 s on 1 vCPU (Intel Xeon).", "phonopy, phonon density of states from given force constants (10 atoms): 15 s on 1 vCPU (Intel Xeon).", "phonopy, phonon dispersion from given force constants (10 atoms): 1 s on 1 vCPU (Intel Xeon).", "Together these used 37 vCPU-hours."]}}